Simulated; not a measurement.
{"formula": "SrCa2I6", "space_group": "C2/m", "property": "orbital make-up of the electronic states", "method": {"name": "r²SCAN+rVV10, with Löwdin's projections of the states", "program": "our DFT code", "known_error": "In our tests on 61 crystals, our DFT code and VASP agreed within 0.05 eV on a centre and 1 point on a share nine times in ten, but another choice of orbitals often changes a share by 10 to 60% of itself, and typically moves a centre by 0.1 eV, or by 0.3 for an early metal's d and 0.7 for a metal's p."}, "notes": ["Our DFT code projects the states on free atoms' orbitals, made orthogonal by Löwdin's method, and our own script averages over energy, so counts and shares are approximate.", "A shell's centre is the mean energy of the middle 80% of its filled states, over all its element's atoms, and its marks are the means around their 10% and 90% points. Its count includes its share of the bonds, so a formally empty shell has one too.", "Energies are from the valence-band top, and states are counted down to −17 eV. A shell may have gaps between its marks, so its centre is a mean and needn't be a level. Weight in a distant band can pull a mark far out, and the centre too.", "The shares of the highest filled and the lowest empty state are means over any states that are degenerate with them. Those within 0.3 eV can differ, since a flatter band nearby can outweigh that state.", "The rest of the states lies in shells that aren't named, such as most elements' outer s, or in no orbital, as between the atoms. Most metals' empty p shells aren't projected on, so their neighbours' counts and shares take in part of that weight.", "The empty d shells of Sr and Ca are projected on for the shares, and not for the counts.", "The d shells of Sr and Ca are wide enough to take in part of the neighbours' states, so their weight in the filled states can be too high.", "These states are calculated without spin–orbit coupling, which would split I 5p.", "The remaining notes are on the crystal's structure and ground state.", "The gap of a halide in r²SCAN+rVV10 is typically 25 to 35% too narrow, by our tests.", "With spin–orbit coupling a gap in r²SCAN+rVV10 is usually too narrow, so it needn't be nearer the real one than the gap without."], "caution": "The crystal's structure or ground state is in some doubt; see the notes after the results.", "values": {"filled_shells": {"I 5p": {"electrons_per_atom": 5.7, "centre_eV": -1.27, "lower_mark_eV": -2.2, "upper_mark_eV": -0.6}}, "shares_within_0.3_eV_of_the_valence_band_top_percent": {"I 5p": 97, "Ca 3d": 1, "Sr 4d": 1, "the rest": 1}, "shares_within_0.3_eV_of_the_conduction_band_bottom_percent": {"Ca 3d": 58, "Sr 4d": 25, "I 5p": 5, "the rest": 12}, "shares_of_the_highest_filled_state_percent": {"I 5p": 99, "the rest": 1}, "shares_of_the_lowest_empty_state_percent": {"Ca 3d": 56, "Sr 4d": 28, "I 5p": 4, "the rest": 12}}, "structure": {"cell": {"a": 19.175, "b": 4.558, "c": 8.805, "beta": 99.66}, "sites": [["Sr", "2a", 0, 0, 0], ["Ca", "4i", 0.3318, 0, 0.662], ["I", "4i", 0.1726, 0, 0.0934], ["I", "4i", 0.1664, 0, 0.5838], ["I", "4i", 0.4976, 0, 0.7355]], "relaxed_in": "r²SCAN+rVV10", "starting_structure": "a calculated one from the Alexandria database"}, "ground_state": {"method": "r²SCAN+rVV10", "program": "our DFT code", "energy_above_hull_meV_per_atom": 9, "magnetic_order": "none"}, "notes_on_the_results": {"notes": ["The remaining notes are on the crystal's structure and ground state.", "Only estimates put some other structures of this formula higher, so one may still be lower. They rest partly on a stored DFT result in our DFT code's r²SCAN+rVV10, and partly on structures that a learned potential relaxed, and DFT didn't."]}, "run_times": {"this_property": ["Our DFT code, r²SCAN+rVV10 single point with density of states, 2 runs (9 atoms, 108 k-points, 1,183-point k-mesh for the density of states): 53 to 58 s each on 16 vCPUs.", "Of these, the runs added for the analysis of the shells (methods run: r²SCAN+rVV10) used 14 vCPU-minutes.", "Of these, the runs added for the analysis of the band edges (methods run: r²SCAN+rVV10) used 15 vCPU-minutes.", "A calculation may also rest on runs that weren't added for it."]}}